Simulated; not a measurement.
{"formula": "HfZr2Mn8Al", "space_group": "P3m1", "property": "orbital make-up of the electronic states", "method": {"name": "r²SCAN, with Löwdin's projections of the states", "program": "our DFT code", "known_error": "In our tests on 61 crystals, our DFT code and VASP agreed within 0.05 eV on a centre and 1 point on a share nine times in ten, but another choice of orbitals often changes a share by 10 to 60% of itself, and typically moves a centre by 0.1 eV, or by 0.3 for an early metal's d and 0.7 for a metal's p."}, "notes": ["Our DFT code projects the states on free atoms' orbitals, made orthogonal by Löwdin's method, and our own script averages over energy, so counts and shares are approximate.", "A shell's centre is the mean energy of the middle 80% of its filled states, over all its element's atoms, and its marks are the means around their 10% and 90% points. Its count includes its share of the bonds, so a formally empty shell has one too.", "Energies are from the Fermi level, and states are counted down to −12 eV, or −17 for Hf 5d, Zr 4d and Al 3p. A shell may have gaps between its marks, so its centre is a mean and needn't be a level. Weight in a distant band can pull a mark far out, and the centre too.", "Densities of states are of both spins, and are converged to about 5%, except beside narrow peaks and in dips. Those at the Fermi level are averaged over about 0.1 eV, so beside a steep edge they take in its tail.", "The rest of the states lies in shells that aren't named, such as most elements' outer s, or in no orbital, as between the atoms. Most metals' empty p shells aren't projected on, so their neighbours' counts and shares take in part of that weight.", "These states are calculated without spin–orbit coupling, which would split Hf 5d.", "The remaining notes are on the crystal's structure and ground state.", "A non-collinear magnetic order, of which none was calculated, may be lower.", "r²SCAN can give a metal moments that are too large, or that the real one lacks, and can choose the wrong order.", "r²SCAN's large moments on Mn made several metals' volumes over 5% too large in our tests."], "caution": "The crystal's structure or ground state is in some doubt; see the notes after the results.", "structure": {"cell": {"a": 5.141, "c": 8.194}, "sites": [["Hf", "1a", 0, 0, 0], ["Zr", "1a", 0, 0, 0.3635], ["Zr", "1b", "1/3", "2/3", 0.5165], ["Mn", "1c", "2/3", "1/3", 0.4343], ["Mn", "1c", "2/3", "1/3", 0.9359], ["Mn", "3d", 0.4953, 0.5047, 0.183], ["Mn", "3d", 0.8379, 0.1621, 0.6915], ["Al", "1b", "1/3", "2/3", 0.8799]], "relaxed_in": "r²SCAN", "starting_structure": "a calculated one, made by putting other elements into a structure from the Materials Project or the Crystallography Open Database and relaxing it with the learned potential PET-OMat"}, "values": {"filled_shells": {"Hf 5d": {"electrons_per_atom": 3.2, "centre_eV": -2.06, "lower_mark_eV": -4.6, "upper_mark_eV": -0.3}, "Zr 4d": {"electrons_per_atom": 3.3, "centre_eV": -1.77, "lower_mark_eV": -4.1, "upper_mark_eV": -0.3}, "Mn 3d": {"electrons_per_atom": 5.7, "centre_eV": -2.74, "lower_mark_eV": -4.0, "upper_mark_eV": -0.8}, "Al 3p": {"electrons_per_atom": 2.7, "centre_eV": -3.02, "lower_mark_eV": -5.5, "upper_mark_eV": -0.7}}, "states_at_the_fermi_level_per_eV_per_atom": 0.65, "mean_states_per_eV_per_atom_in_ranges_from_the_fermi_level": {"−1.5 to 0 eV": 0.94, "−0.3 to 0 eV": 0.9, "0 to 0.3 eV": 0.58, "0 to 1.5 eV": 0.96}, "shares_at_the_fermi_level_percent": {"Mn 3d": 54, "Zr 4d": 16, "Hf 5d": 9, "Al 3p": 3, "the rest": 18}, "states_at_the_fermi_level_per_eV_per_atom_of_its_element": {"Hf 5d": 0.71, "Zr 4d": 0.64, "Mn 3d": 0.53, "Al 3p": 0.23}}, "ground_state": {"method": "r²SCAN", "program": "our DFT code", "energy_above_hull_meV_per_atom": 41, "magnetic_order": "antiferromagnetic"}, "notes_on_the_results": {"notes": ["Within 1.5 eV of the Fermi level the density of states, per eV and atom and averaged over about 0.1 eV, is highest (1.28) at +1.25 eV. Within 1.5 eV of the Fermi level it is lowest (0.57) at +0.10 eV.", "The remaining notes are on the crystal's structure and ground state.", "In its magnetic order, a distortion strains the crystal by up to 1.4% and shifts atoms by up to 0.07 Å, which is averaged out in the structure that is given."]}, "run_times": {"this_property": ["Our DFT code, r²SCAN single point with density of states (24 atoms, 140 k-points, 832-point k-mesh for the density of states, spin-polarised): 5.7 min on 16 vCPUs (AMD EPYC)."]}}